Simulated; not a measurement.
{"formula": "KCu4AsS4", "space_group": "P2_1", "property": "effective masses", "method": {"name": "r²SCAN without spin–orbit coupling or phonons, as the bare bands' conductivity masses, averaged over each edge's carriers at 300 K", "program": "The DFT code and BoltzTraP2 26.3.1", "known_error": "In our tests against HSE06 with spin–orbit coupling, r²SCAN's mean masses were 8% off for the electrons of 12 semiconductors and 13% off for the holes of nine, which were mostly too light."}, "notes": ["A carrier's mass is the harmonic mean over directions.", "The distance to the next band is the least at one k-point, among the states within 0.1 eV of the edge.", "Coordinates of k are in the reciprocal axes of the conventional cell.", "The remaining notes are on the crystal's structure and ground state.", "r²SCAN puts Cu's and Ag's filled d levels too high, so such a compound's gap is typically 0.6 to 1.1 eV too narrow, and can close."], "values": {"electron_mass_mₑ": 1.2, "electron_masses_by_direction_mₑ": {"along b": 0.97, "at 13° from a": 1.1, "at 13° from the normal to the ab plane": 2.0}, "electron_density_of_states_mass_mₑ": 1.5, "effective_density_of_conduction_states_at_300_K_per_cm3": 4.8e+19, "conduction_bottom_at": "zone-boundary point k = (0, 0, 0.5)", "distance_to_the_next_conduction_band_eV": 0.24, "hole_mass_mₑ": 2.0, "hole_masses_by_direction_mₑ": {"at 5° from [101]": 1.5, "along b": 1.6, "at 17° from [10−1]": 4.5}, "hole_density_of_states_mass_mₑ": 2.8, "effective_density_of_valence_states_at_300_K_per_cm3": 1.2e+20, "valence_top_at": "near k = (0.15, 0, −0.1)", "distance_to_the_next_valence_band_eV": 0.0}, "structure": {"cell": {"a": 6.498, "b": 6.388, "c": 9.571, "beta": 102.97}, "sites": [["K", "2a", 0.1749, 0, 0.1363], ["Cu", "2a", 0.1347, 0.4907, 0.3889], ["Cu", "2a", 0.2065, 0.143, 0.5462], ["Cu", "2a", 0.4242, 0.1156, 0.8739], ["Cu", "2a", 0.48, 0.8543, 0.514], ["As", "2a", 0.3014, 0.6392, 0.7474], ["S", "2a", 0.0375, 0.4421, 0.6017], ["S", "2a", 0.1138, 0.9059, 0.8082], ["S", "2a", 0.3438, 0.4379, 0.9481], ["S", "2a", 0.4391, 0.622, 0.341]], "relaxed_in": "r²SCAN", "starting_structure": "a measured one from the Crystallography Open Database"}, "ground_state": {"method": "r²SCAN", "program": "dft", "energy_above_hull_meV_per_atom": 21, "magnetic_order": "none"}, "run_times": {"this_property": ["r²SCAN single point with band energies, 5 runs (20 atoms, 24 k-points): from 32 s (bands at 53 k-points) to 80 s (bands at 273 k-points) on 16 vCPUs (AMD EPYC), summing to 5.1 min.", "r²SCAN single point with band energies, 2 runs (20 atoms, 24 k-points): 16 s (bands at 1 k-point) and 25 s (bands at 7 k-points) on 4 vCPUs (AMD EPYC).", "BoltzTraP2, band interpolation and Boltzmann transport (20 atoms, 6 bands, 562 irreducible k-points): 17 s on 4 vCPUs (Intel Xeon).", "Together these used 86 vCPU-minutes."]}}